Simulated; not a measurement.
{"formula": "BaIn2SnBi2", "space_group": "Pmc2_1", "property": "electric field gradients and quadrupole couplings", "method": {"name": "r²SCAN+rVV10", "program": "dft", "known_error": "In our tests on 74 crystals, 83 quadrupole couplings of various elements lay typically 10% from the measured ones, and within 25% four times in five, though small ones can be far off."}, "notes": ["The gradients are for atoms at rest. Vzz is the tensor's principal value of largest size. A coupling is the size of eQVzz/h, for the isotope's tabulated quadrupole moment Q (Stone, IAEA, INDC(NDS)-0833, 2021, and for Bi arXiv:2503.19488). A site's number counts its element's sites in the structure's order. The gradients are calculated with harder PAW data than usual, which can change the gradients at elements other than Bi by about a tenth.", "Spin–orbit coupling is left out, which can move the gradients at and beside In, Sn and Bi. In our tests it moved some heavy elements' by next to nothing, and Bi's in Bi₂Se₃ by over half."], "caution": "Some of these results are doubtful; see the notes after them.", "values": {"sites": {"Ba": {"Vzz_1e21_V_per_m2": 4.12, "asymmetry": 0.2, "isotope": "137Ba", "quadrupole_coupling_size_MHz": 23.5, "highest_NQR_line_MHz": 11.8}, "In1": {"Vzz_1e21_V_per_m2": -7.35, "asymmetry": 0.76, "isotope": "115In", "quadrupole_coupling_size_MHz": 137, "highest_NQR_line_MHz": 21.8}, "In2": {"Vzz_1e21_V_per_m2": -4.8, "asymmetry": 0.95, "isotope": "115In", "quadrupole_coupling_size_MHz": 89.6, "highest_NQR_line_MHz": 13.8}, "Sn": {"Vzz_1e21_V_per_m2": -10.1, "asymmetry": 0.46}, "Bi1": {"Vzz_1e21_V_per_m2": -39.1, "asymmetry": 0.23, "Vzz_axis": "at 14° to its shortest bond (to In)", "isotope": "209Bi", "quadrupole_coupling_size_MHz": 399, "highest_NQR_line_MHz": 66.1}, "Bi2": {"Vzz_1e21_V_per_m2": 33.5, "asymmetry": 0.83, "Vzz_axis": "towards a neighbouring Sn", "isotope": "209Bi", "quadrupole_coupling_size_MHz": 342, "highest_NQR_line_MHz": 53.6}}}, "structure": {"cell": {"a": 5.052, "b": 9.857, "c": 8.081}, "sites": [["Ba", "2a", 0, 0.0925, 0], ["In", "2a", 0, 0.3346, 0.3234], ["In", "2b", 0.5, 0.4176, 0.0427], ["Sn", "2b", 0.5, 0.182, 0.6893], ["Bi", "2a", 0, 0.3685, 0.693], ["Bi", "2b", 0.5, 0.1326, 0.3105]], "relaxed_in": "r²SCAN+rVV10", "starting_structure": "a calculated one from the Alexandria database"}, "ground_state": {"method": "r²SCAN+rVV10", "program": "dft", "energy_above_hull_meV_per_atom": 154, "magnetic_order": "none"}, "notes_on_the_results": {"notes": ["By Löwdin's projections, Bi1's p orbital along the axis of Vzz holds 1.16 electrons, and the two across it 1.00 each on average; Bi2's p orbital along the axis of Vzz holds 1.03 electrons, and the two across it 1.16 each on average. These counts move charge from anions to cations, so they compare only between sites with like neighbours, and to about 0.03 electron. In our tests an imbalance of under 0.2 electron followed the gradient poorly.", "At Ba, In1, In2 and Sn, a coarser mesh of k-points may change the gradient by up to a quarter, or by 0.04 × 10²¹ V/m² where it is small.", "Where the asymmetry is near 1, Vzz's sign and axis say little."]}, "run_times": {"this_property": ["r²SCAN+rVV10 single point with electric field gradients, 2 runs (12 atoms, 800 eV cutoff): 39 s (240 k-points) and 57 s (480 k-points) on 16 vCPUs (AMD EPYC).", "r²SCAN+rVV10 single point (12 atoms, 240 k-points): 20 s on 16 vCPUs (AMD EPYC).", "Together these used 31 vCPU-minutes."]}}